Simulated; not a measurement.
{"formula": "Ti2PdAu", "space_group": "P4/mmm", "property": "Bader charges", "method": {"name": "r²SCAN, with Bader's analysis of the density", "program": "our DFT code", "known_error": "In our tests on over 100 crystals, our DFT code's and VASP's mean charges of an element differed by 0.01 e in the median, and by about 0.3 e at most, in perchlorates, where our DFT code's match a calculation with all the electrons."}, "notes": ["A Bader charge is not an oxidation state: in a salt it's usually smaller, and in an alloy it also counts how the atoms share the space.", "Our own script averages the atoms' charges, and gives any maximum of the density on a bond between two like atoms of a non-metal or metalloid to those atoms.", "Electrons between the atoms, as in an electride, count as an atom's unless the density has a maximum there.", "The values leave out spin–orbit coupling.", "The remaining notes are on the crystal's structure and ground state.", "r²SCAN can give a metal moments that are too large, or that the real one lacks, and can choose the wrong order."], "values": {"mean_charges_e": {"Ti": 1.28, "Pd": -1.29, "Au": -1.27}, "mean_basin_volumes_Å3": {"Ti": 10.9, "Pd": 20.5, "Au": 22.2}}, "structure": {"cell": {"a": 2.867, "c": 7.861}, "sites": [["Ti", "2g", 0, 0, 0.2422], ["Pd", "1c", 0.5, 0.5, 0], ["Au", "1d", 0.5, 0.5, 0.5]], "relaxed_in": "r²SCAN", "starting_structure": "a calculated one from the Alexandria database"}, "ground_state": {"method": "r²SCAN", "program": "our DFT code", "energy_above_hull_meV_per_atom": 60, "magnetic_order": "antiferromagnetic"}, "run_times": {"this_property": ["Our DFT code, r²SCAN single point with Bader charges (4 atoms, 3,072 k-points, spin-polarised): 3.2 min on 4 vCPUs (Intel Xeon)."]}}